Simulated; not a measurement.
{"title": "HF breaking the last Si–N back bond of (*N)SiF₃, with NH₃ as the proton's relay, on β-Si₃N₄(0001) with 6.0 NH₂ and 6.0 NH per nm² (after 2 HF)", "sort": "cleavage of the last back bond", "process": "chemical etching, by neutral molecules or atoms in a vacuum, with no ions, light or solvent", "equation": "(*N)SiF₃ + HF(g) + NH₃(g) → *NH + NH₃(g) + SiF₄(g)", "notation": "A star marks an atom that is bound to the rest of the solid, a dot a dangling bond, and (g) one molecule or atom in the gas.", "surface": "β-Si₃N₄(0001) with 6.0 NH₂ and 6.0 NH per nm². On the reacting Si atom, F took the place of NH₂. The surface had already been through (*N)₂(*NH)SiF + HF(g) → (*N)₂SiF₂···*NH₂. Then came (*N)₂SiF₂ + HF(g) → (*N)SiF₃ + *NH. Each earlier step gave the lowest such product that a search found, whatever its barrier. In the form from which the energies count, the reacting atom also has a dative bond (Si85–N148), which the step's equation leaves out.", "molecules": ["HF, hydrogen fluoride", "NH₃, ammonia"], "series": [{"series": "A molecule breaks one of a surface atom's bonds (the proton's relay: NH₃; the surface: β-Si₃N₄(0001) with 6.0 NH₂ and 6.0 NH per nm²; the site: 1; the bond: to *N (a back bond); the atom's end groups: F₃; the atom's bonds to the solid: 1; the earlier steps: 2 × HF)", "what_changes": "the etchant", "here": "HF"}, {"series": "A molecule breaks one of a surface atom's bonds (the etchant: HF; the surface: β-Si₃N₄(0001) with 6.0 NH₂ and 6.0 NH per nm²; the site: 1; the bond: to *N (a back bond); the atom's end groups: F₃; the atom's bonds to the solid: 1; the earlier steps: 2 × HF)", "what_changes": "the proton's relay", "here": "NH₃"}, {"series": "A molecule breaks one of a surface atom's bonds (the etchant: HF; the proton's relay: NH₃; the atom's end groups: F₃; the atom's bonds to the solid: 1; the earlier steps: 2 × HF; the kind of bond: one to the solid)", "what_changes": "the surface and its site", "here": "β-Si₃N₄(0001) with 6.0 NH₂ and 6.0 NH per nm²; site 1; (*N)SiF₃; bond to *N (a back bond)"}, {"series": "A molecule breaks one of a surface atom's bonds (the etchant: HF; the proton's relay: NH₃; the surface: β-Si₃N₄(0001) with 6.0 NH₂ and 6.0 NH per nm²; the site: 1; the atom's end groups at first: F; the kind of bond: one to the solid; the earlier steps' gas: HF)", "what_changes": "the number of earlier steps on that atom, and where an atom has unlike bonds the one that breaks", "here": "2, (*N)SiF₃, bond to *N (a back bond)"}], "method": {"slab": "The slab was cut from the bulk crystal, with five atomic planes. Its lowest layers are held at the bulk's places, and their cut bonds are capped with H. Its top was annealed with the learned potential PET-MAD-S 1.6, and r²SCAN+rVV10 then chose among several forms. For this record DFT relaxed all but the 60 held atoms of the slab's 161 (Si₄₅N₆₈H₄₅F₃), in a periodic cell of 13.16 by 13.16 Å at 120° (1.50 nm²) that is 25 Å high.", "dft": "Plane-wave PAW DFT, with a cutoff of 570 eV (around which the plane waves fade out), the Γ point alone, Gaussian smearing of 0.01 eV and a dipole correction. Each gas is one molecule in a box, at the same cutoff. Structures were converged on r²SCAN+rVV10's own forces, to 0.03 eV/Å unless a doubt says otherwise, by our optimiser, in which a learned potential only chooses the next point. Each energy is then a single point with a search for lower electronic states, magnetic ones included. The values in HSE06-D3(BJ), rev-vdW-DF2, RPBE and ωB97M-V are such single points on r²SCAN+rVV10's structures, and not those methods' own minima or saddles. RPBE has no dispersion term, so can put a state that dispersion binds, as it does a large adsorbed molecule, far too high.", "search": "Paths were searched with the potential PET-MAD (PET-MAD-S 1.6, learned from r²SCAN without spin), with D3(BJ) added. From 1 choice of reacting atoms it relaxed 179 poses with the bonds half made, tried to climb from 27 of them to saddles, and drove the bonds from 16 other starts, and found 29 paths, repeats included. 5 of the lowest paths were then tried in DFT. The record gives one that runs downhill from the gas if there is one, and otherwise the lowest, preferring those without side reactions. Each saddle has a negative curvature in DFT, and was followed down on both sides. A lower path, or another reaction altogether, may exist. Any barrier between the gas and the path's start wasn't searched for in DFT. Beside those counts, a second search from 39 new starts, with another learned potential, offered DFT two further paths. The lowest product was also sought by a second search, from new starts. Adsorbed forms were then sought again, by 350 relaxations on PET-MAD, this time also keeping those in which a proton passes to a base. Some began on the nearby NH₂ groups, which was only tried for hydrogen halides. DFT relaxed 3 of the new forms.", "clusters": "A value “on a cluster” is the slab's in ωB97M-V, plus the named method's less ωB97M-V's on H11F4N3Si3, which is cut from each structure around the reacting atoms, with H on its 5 cut bonds. A gas is its own cluster. Those runs are the DFT code's, all-electron and scalar-relativistic, with the functionals in x2c-TZVPPall with added diffuse functions, and with no counterpoise correction. CCSD(T) is on restricted Hartree–Fock orbitals, with a frozen core and frozen natural orbitals, in x2c-TZVPPall, and MP2 adds the step to x2c-QZVPPall with diffuse functions, without extrapolating. Whatever the cluster leaves out, such as most of a molecule's binding by dispersion, stays the hybrid's. As a test of the cut, the change from r²SCAN+rVV10 to ωB97M-V in the barrier differs by 0.04 eV between cluster and slab, or 5% of that value.", "zero_point_terms": "They are harmonic, from the vibrations of 14 atoms at and around the reacting bonds, with all the others held.", "warnings": "The optimiser's points go through the program's interface for dynamics, which can warn of a trajectory's energy whenever the search jumps to an unrelated structure. A real change of electronic state at a given structure shows against its single point, and is then listed as a doubt."}, "known_errors": ["Where 17 saddles from the same search were set against experiments, mostly for small molecules on silicon and metals, r²SCAN+rVV10's energy from the gas was off by 0.38 eV on average (70% of their mean size), and too low in 16. Against seven measured activation energies of eliminations from silanes, halodisilanes and germanes in the gas, r²SCAN+rVV10 with zero-point terms was off by 0.18 eV on average (8%), and missed our mark on the changes between like reactions (0.28 eV off, or about 100% of their mean size). On those molecules ωB97M-V (7%) and CCSD(T) (5%) met our marks. The highest step of one atom's removal didn't predict the measured activation energies of eight whole etches of Si and SiO₂, and missed our mark. Three of those, all by halogens or their atoms, had a stage for which no path to a stable product was found, and the other five were off by 0.8 eV on average (about 80%).", "In a random 44 steps with a whole barrier, a harder search from another seed moved that by a mean 0.04 eV (3%), and lowered no highest saddle by over 0.05 eV, but in two it found only a barrier 0.3 or 0.5 eV (5 or 48%) higher. Of eight with a partial or stray path, it lowered one by 1.05 eV (75% of those barriers' mean). Of 11 with no barrier, it gave a saddle in one. ", "Energies are electronic ones, extrapolated to no smearing, with no zero-point, thermal or entropy terms and no spin–orbit coupling. They hold for this slab and coverage, and the slab's size wasn't varied for this case.", "A lower adsorbed form may still lie nearby. ", "A surface that earlier steps prepared may not be in its lowest form. "], "doubts": ["The crystal's own narrow channels run straight through the slab, to its held back."], "reacting_bonds": {"mechanism_searched": "The reacting Si atom gains F, and the N atom from which it parts gains H. The proton goes by way of NH₃, which takes it and gives up one of its own.", "site_and_mechanism": "by a relay", "bonds_to_form": ["Si85–F162", "N164–H163", "N94–H165"], "bonds_to_break": ["F162–H163", "N164–H165", "Si85–N94"]}, "outcome": "Two saddles were found on the path. The step's largest rise is from the path's end to the products apart.", "values": [{"quantity": "barrier", "definition": "The energy of saddle 1 less that of the adsorbed complex. It's the path's largest rise from a minimum to a later saddle. The path itself starts 0.06 eV above the latter, and no barrier between those two was calculated.", "eV": {"r²SCAN+rVV10": 0.83, "CCSD(T) on a cluster": 0.95, "HSE06-D3(BJ)": 0.86, "rev-vdW-DF2": 0.78, "RPBE": 0.87, "ωB97M-V": 0.9}, "agreement": "The slab's 4 methods with dispersion span 0.12 eV, or 14% of r²SCAN+rVV10's value.", "zero_point_term_to_add_eV": {"r²SCAN+rVV10": -0.01}}, {"quantity": "saddle's energy from the gas", "definition": "The energy of saddle 1 less that of the reactants apart. It's negative where the saddle lies below the gas's level.", "eV": {"r²SCAN+rVV10": -0.53, "CCSD(T) on a cluster": -0.14, "HSE06-D3(BJ)": -0.38, "rev-vdW-DF2": -0.47, "RPBE": 0.28, "ωB97M-V": -0.26}, "agreement": "The slab's 4 methods with dispersion agree on the sign, and span 0.27 eV, or 51% of r²SCAN+rVV10's value. RPBE, without dispersion, has the opposite sign to r²SCAN+rVV10.", "zero_point_term_to_add_eV": {"r²SCAN+rVV10": 0.15}}, {"quantity": "reverse barrier", "definition": "The energy of saddle 1 less that of the path's end. It's the largest such rise on the way back from the path's end.", "eV": {"r²SCAN+rVV10": 1.46, "CCSD(T) on a cluster": 1.69, "HSE06-D3(BJ)": 1.42, "rev-vdW-DF2": 1.31, "RPBE": 1.36, "ωB97M-V": 1.61}, "agreement": "The slab's 4 methods with dispersion span 0.30 eV, or 21% of r²SCAN+rVV10's value.", "zero_point_term_to_add_eV": {"r²SCAN+rVV10": -0.05}}, {"quantity": "largest rise", "definition": "Each method's own largest rise from one state to a later one, between the reactants and the products, among the states that it calculated. In r²SCAN+rVV10 it's from the path's end to the products apart.", "eV": {"r²SCAN+rVV10": 1.41, "CCSD(T) on a cluster": 1.2, "HSE06-D3(BJ)": 1.34, "rev-vdW-DF2": 1.19, "RPBE": 0.87, "ωB97M-V": 1.36}, "agreement": "The slab's 4 methods with dispersion span 0.22 eV, or 16% of r²SCAN+rVV10's value.", "zero_point_term_to_add_eV": {"r²SCAN+rVV10": -0.11}}, {"quantity": "adsorption energy", "definition": "The energy of the adsorbed complex less that of the reactants apart. It's negative where the gas binds, before it reacts. Only places near the reacting sites were searched.", "eV": {"r²SCAN+rVV10": -1.36, "CCSD(T) on a cluster": -1.09, "HSE06-D3(BJ)": -1.24, "rev-vdW-DF2": -1.25, "RPBE": -0.6, "ωB97M-V": -1.16}, "agreement": "The slab's 4 methods with dispersion agree on the sign, and span 0.20 eV, or 15% of r²SCAN+rVV10's value. RPBE, without dispersion, has the same sign as r²SCAN+rVV10.", "zero_point_term_to_add_eV": {"r²SCAN+rVV10": 0.16}}, {"quantity": "reaction energy", "definition": "The energy of the products apart less that of the reactants apart. It's negative where the step releases energy. The surface after was relaxed from this path's end, and may not be in its lowest form.", "eV": {"r²SCAN+rVV10": -0.58, "CCSD(T) on a cluster": -0.63, "HSE06-D3(BJ)": -0.46, "rev-vdW-DF2": -0.59, "RPBE": -1.05, "ωB97M-V": -0.51}, "agreement": "The slab's 4 methods with dispersion agree on the sign, and span 0.13 eV, or 22% of r²SCAN+rVV10's value. RPBE, without dispersion, has the same sign as r²SCAN+rVV10.", "zero_point_term_to_add_eV": {"r²SCAN+rVV10": 0.09}}, {"quantity": "reaction energy before anything leaves", "definition": "The energy of the path's end less that of the reactants apart.", "eV": {"r²SCAN+rVV10": -1.99, "CCSD(T) on a cluster": -1.83, "HSE06-D3(BJ)": -1.8, "rev-vdW-DF2": -1.78, "RPBE": -1.08, "ωB97M-V": -1.87}, "agreement": "The slab's 4 methods with dispersion agree on the sign, and span 0.21 eV, or 11% of r²SCAN+rVV10's value. RPBE, without dispersion, has the same sign as r²SCAN+rVV10.", "zero_point_term_to_add_eV": {"r²SCAN+rVV10": 0.2}}, {"quantity": "desorption energy of what leaves", "definition": "The energy of the products apart less that of the path's end. It includes the surface's relaxation afterwards, and no barrier to it was searched for.", "eV": {"r²SCAN+rVV10": 1.41, "CCSD(T) on a cluster": 1.2, "HSE06-D3(BJ)": 1.34, "rev-vdW-DF2": 1.19, "RPBE": 0.03, "ωB97M-V": 1.36}, "agreement": "The slab's 4 methods with dispersion agree on the sign, and span 0.22 eV, or 16% of r²SCAN+rVV10's value.", "zero_point_term_to_add_eV": {"r²SCAN+rVV10": -0.11}}], "rate_constants": {"about": "log₁₀ of rates in s⁻¹ over one saddle at one site, by harmonic transition-state theory. Each takes its method's energies, and r²SCAN+rVV10's quantum vibrations of the atoms that the zero-point terms cover, with those under 50 cm⁻¹ raised to that. The spread is that of the methods with dispersion. It isn't the whole error, since tunnelling, other paths, anharmonic motion and the other atoms' entropy are left out. None is given where a barrier is too low for the theory, or from a molecule that the method binds by under 3kT. They haven't been checked against measurements, and aren't rates of growth or etching.", "tables": [{"of": "From the adsorbed complex over saddle 1. The molecule can desorb instead, so this doesn't rank gases by how readily they react. Another stretch of the step rises by more than this barrier, so the whole step can be slower.", "rates": [{"celsius": 25, "log10_per_second": {"r²SCAN+rVV10": -1.7, "CCSD(T) on a cluster": -3.8, "HSE06-D3(BJ)": -2.2, "rev-vdW-DF2": -0.9, "RPBE": -2.4, "ωB97M-V": -2.9}, "spread_in_decades": 2.9}, {"celsius": 250, "log10_per_second": {"r²SCAN+rVV10": 4.2, "CCSD(T) on a cluster": 3.1, "HSE06-D3(BJ)": 4.0, "rev-vdW-DF2": 4.7, "RPBE": 3.9, "ωB97M-V": 3.5}, "spread_in_decades": 1.6}, {"celsius": 600, "log10_per_second": {"r²SCAN+rVV10": 7.4, "CCSD(T) on a cluster": 6.7, "HSE06-D3(BJ)": 7.2, "rev-vdW-DF2": 7.7, "RPBE": 7.2, "ωB97M-V": 7.0}, "spread_in_decades": 1.0}]}, {"of": "Backwards from the path's end over saddle 1. The molecule can desorb instead, so this doesn't rank gases by how readily they react.", "rates": [{"celsius": 25, "log10_per_second": {"r²SCAN+rVV10": -12.1, "CCSD(T) on a cluster": -15.9, "HSE06-D3(BJ)": -11.4, "rev-vdW-DF2": -9.5, "RPBE": null, "ωB97M-V": -14.6}, "spread_in_decades": 6.4}, {"celsius": 250, "log10_per_second": {"r²SCAN+rVV10": -2.0, "CCSD(T) on a cluster": -4.2, "HSE06-D3(BJ)": -1.6, "rev-vdW-DF2": -0.5, "RPBE": null, "ωB97M-V": -3.4}, "spread_in_decades": 3.7}, {"celsius": 600, "log10_per_second": {"r²SCAN+rVV10": 3.3, "CCSD(T) on a cluster": 2.0, "HSE06-D3(BJ)": 3.6, "rev-vdW-DF2": 4.2, "RPBE": null, "ωB97M-V": 2.5}, "spread_in_decades": 2.2}]}]}, "notes": ["The search met a form of the surface 0.13 eV below the one that it began from, and energies count from the lower. A state that doesn't share that form may be too high by about as much.", "Where two minima follow each other on the path, the saddle between them wasn't located. They can differ in conformation or in bonding.", "N164–H165 parted between intermediate 3 and the path's end, along a rough scan that rose by 0.05 eV at most and stayed below the highest saddle.", "A separate search over sites and conformers found no product of this equation alone that lies more than 0.05 eV below this path's."], "states": {"about": "All of these are r²SCAN+rVV10's, unless a key names another method. An atom's number is its place in the cell, and a bonded neighbour is any atom within about 1.3 times the sum of the covalent radii, which at a saddle can be a mere contact. Energies count from the surface before the step, with any arriving gas far away. An imaginary wavenumber is from DFT's curvature along a direction that the optimiser's model gave, so its size is a lower limit. Stiff vibrations are the harmonic ones above 1300 cm⁻¹, of the atoms around the reacting bonds alone. A slab's gap and edges are those of the whole thin slab at its k-points, surface states and underside included, so they aren't the material's own. Where a molecule has no bound empty level, its LUMO is a state of its box. The dipole is the whole cell's, and is positive where its positive end is on top.", "in_order": [{"state": "the surface before the step", "is": "a minimum", "lengths_Å": {"Si85–N94": 1.74}, "bonded_neighbours_Å": {"Si85": "F157 1.61, F160 1.61, F158 1.64, N94 1.74, N148 2.07", "N94": "Si91 1.72, Si85 1.74, Si88 1.74"}, "bader_charges_e": {"Si85": 3.33, "N94": -2.38}, "gap_eV": {"r²SCAN+rVV10": 4.08, "HSE06-D3(BJ)": 4.62}, "band_edges_from_the_vacuum_eV": {"r²SCAN+rVV10": {"highest_filled": -4.98, "lowest_empty": -0.9}, "HSE06-D3(BJ)": {"highest_filled": -5.58, "lowest_empty": -0.96}}, "dipole_e_Å": 0.17}, {"state": "the first arriving gas", "is": "a molecule of HF", "lengths_Å": {"F162–H163": 0.92}, "stiff_vibrations_per_cm": [4095], "bonded_neighbours_Å": {"F162": "H163 0.92", "H163": "F162 0.92"}, "bader_charges_e": {"F162": -0.72, "H163": 0.72}, "homo_lumo_gap_eV": {"r²SCAN+rVV10": 9.73, "HSE06-D3(BJ)": 10.74}}, {"state": "the second arriving gas", "is": "a molecule of NH₃", "lengths_Å": {"N164–H165": 1.01}, "stiff_vibrations_per_cm": [1670, 1671, 3475, 3592, 3594], "bonded_neighbours_Å": {"N164": "H167 1.01, H165 1.01, H166 1.01", "H165": "N164 1.01"}, "bader_charges_e": {"N164": -1.05, "H165": 0.35}, "homo_lumo_gap_eV": {"r²SCAN+rVV10": 6.23, "HSE06-D3(BJ)": 6.76}}, {"state": "the adsorbed complex", "is": "a minimum off the path, the lowest that was found with the gas whole, which may lie at another site", "energy_eV": -1.36, "lengths_Å": {"N164–H163": 1.37, "F162–H163": 1.08, "N164–H165": 1.03, "F162–H154": 1.8, "F162–H137": 1.97}, "stiff_vibrations_per_cm": [1369, 1390, 1624, 1651, 1698, 3239, 3511, 3589], "bonded_neighbours_Å": {"H137": "N133 1.01", "H154": "N148 1.03", "F162": "H163 1.08", "H163": "F162 1.08", "N164": "H167 1.01, H166 1.01, H165 1.03", "H165": "N164 1.03"}, "bader_charges_e": {"H137": 0.43, "H154": 0.48, "F162": -0.79, "H163": 0.66, "N164": -1.12, "H165": 0.45, "sum over the atoms from the gas": -0.02}, "gap_eV": {"r²SCAN+rVV10": 4.01, "HSE06-D3(BJ)": 4.54}, "dipole_e_Å": 0.22}, {"state": "the path's start", "is": "a minimum", "energy_eV": -1.3, "lengths_Å": {"Si85–F162": 4.86, "N164–H163": 1.41, "N94–H165": 4.11, "F162–H163": 1.04, "N164–H165": 1.02, "Si85–N94": 1.73}}, {"state": "saddle 1", "is": "a saddle", "energy_eV": -0.53, "lengths_Å": {"Si85–F162": 2.69, "N164–H163": 1.24, "N94–H165": 3.46, "F162–H163": 1.17, "N164–H165": 1.02, "Si85–N94": 1.83}, "angles_deg": {"H163–F162–Si85": 96, "N94–Si85–F162": 95, "F162–H163–N164": 175, "H165–N164–H163": 104, "N164–H165–N94": 107, "Si85–N94–H165": 69}, "imaginary_wavenumber_per_cm": 59, "stiff_vibrations_per_cm": [1323, 1488, 1518, 1679, 1692, 3224, 3491, 3584], "bonded_neighbours_Å": {"Si85": "F157 1.62, F160 1.63, F158 1.63, N94 1.83, N148 1.95", "N94": "Si91 1.72, Si88 1.74, Si85 1.83", "F162": "H163 1.17", "H163": "F162 1.17, N164 1.24", "N164": "H167 1.01, H165 1.02, H166 1.03, H163 1.24", "H165": "N164 1.02"}, "bader_charges_e": {"Si85": 3.32, "N94": -2.35, "F162": -0.79, "H163": 0.63, "N164": -1.14, "H165": 0.44}, "gap_eV": {"r²SCAN+rVV10": 4.06, "HSE06-D3(BJ)": 4.6}, "dipole_e_Å": -0.01}, {"state": "intermediate 1", "is": "a minimum", "energy_eV": -1.05, "lengths_Å": {"Si85–F162": 1.73, "N164–H163": 1.05, "N94–H165": 4.13, "F162–H163": 1.57, "N164–H165": 1.02, "Si85–N94": 1.98}}, {"state": "intermediate 2", "is": "a minimum", "energy_eV": -1.05, "lengths_Å": {"Si85–F162": 1.69, "N164–H163": 1.05, "N94–H165": 3.08, "F162–H163": 2.22, "N164–H165": 1.02, "Si85–N94": 2.07}}, {"state": "saddle 2", "is": "a saddle", "energy_eV": -0.99, "lengths_Å": {"Si85–F162": 1.67, "N164–H163": 1.07, "N94–H165": 2.97, "F162–H163": 2.39, "N164–H165": 1.02, "Si85–N94": 2.6}, "angles_deg": {"H163–F162–Si85": 126, "N94–Si85–F162": 86, "F162–H163–N164": 94, "H165–N164–H163": 107, "N164–H165–N94": 113, "Si85–N94–H165": 65}, "imaginary_wavenumber_per_cm": 31, "bonded_neighbours_Å": {"Si85": "F157 1.61, F158 1.63, F160 1.66, F162 1.67, N148 1.90", "N94": "Si91 1.66, Si88 1.70", "F162": "Si85 1.67", "H163": "N164 1.07", "N164": "H167 1.01, H165 1.02, H166 1.06, H163 1.07", "H165": "N164 1.02"}, "bader_charges_e": {"Si85": 3.35, "N94": -2.29, "F162": -0.88, "H163": 0.51, "N164": -1.14, "H165": 0.47}, "gap_eV": {"r²SCAN+rVV10": 4.09, "HSE06-D3(BJ)": 4.67}, "dipole_e_Å": -0.1}, {"state": "intermediate 3", "is": "a minimum", "energy_eV": -0.99, "lengths_Å": {"Si85–F162": 1.67, "N164–H163": 1.07, "N94–H165": 2.91, "F162–H163": 2.46, "N164–H165": 1.02, "Si85–N94": 2.79}}, {"state": "the path's end", "is": "a minimum", "energy_eV": -1.99, "lengths_Å": {"Si85–F162": 1.65, "N164–H163": 1.01, "N94–H165": 1.01, "F162–H163": 2.92, "N164–H165": 2.67, "Si85–N94": 2.92}, "stiff_vibrations_per_cm": [1657, 1661, 3445, 3562, 3570, 3592], "bonded_neighbours_Å": {"Si85": "F157 1.59, F158 1.63, F160 1.65, F162 1.65, N148 1.90", "N94": "H165 1.01, Si91 1.70, Si88 1.74", "F162": "Si85 1.65", "H163": "N164 1.01", "N164": "H163 1.01, H166 1.01, H167 1.02", "H165": "N94 1.01"}, "bader_charges_e": {"Si85": 3.37, "N94": -2.0, "F162": -0.88, "H163": 0.37, "N164": -1.1, "H165": 0.41}, "gap_eV": {"r²SCAN+rVV10": 4.1, "HSE06-D3(BJ)": 4.68}, "dipole_e_Å": -0.08}, {"state": "the surface after the step", "is": "a minimum", "lengths_Å": {"N94–H165": 1.01}, "stiff_vibrations_per_cm": [3595], "bonded_neighbours_Å": {"N94": "H165 1.01, Si91 1.71, Si88 1.72", "H165": "N94 1.01"}, "bader_charges_e": {"N94": -2.0, "H165": 0.39}, "gap_eV": {"r²SCAN+rVV10": 3.73, "HSE06-D3(BJ)": 4.22}, "band_edges_from_the_vacuum_eV": {"r²SCAN+rVV10": {"highest_filled": -4.27, "lowest_empty": -0.54}, "HSE06-D3(BJ)": {"highest_filled": -4.86, "lowest_empty": -0.64}}, "dipole_e_Å": 0.76}, {"state": "the first leaving gas", "is": "a molecule of NH₃", "lengths_Å": {"N164–H163": 1.01}, "stiff_vibrations_per_cm": [1669, 1670, 3470, 3593, 3594], "bonded_neighbours_Å": {"H163": "N164 1.01", "N164": "H167 1.01, H163 1.01, H166 1.01"}, "bader_charges_e": {"H163": 0.35, "N164": -1.05}, "homo_lumo_gap_eV": {"r²SCAN+rVV10": 6.23, "HSE06-D3(BJ)": 6.76}}, {"state": "the second leaving gas", "is": "a molecule of SiF₄", "lengths_Å": {"Si85–F162": 1.56}, "bonded_neighbours_Å": {"Si85": "F160 1.56, F162 1.56, F158 1.56, F157 1.56", "F162": "Si85 1.56"}, "bader_charges_e": {"Si85": 3.4, "F162": -0.85}, "homo_lumo_gap_eV": {"r²SCAN+rVV10": 10.51, "HSE06-D3(BJ)": 11.53}}]}, "structures": {"about": "Positions in Å of the reacting groups and the atoms that hold them, with the vacuum along +z. The minima and saddles are r²SCAN+rVV10's. The slab is periodic in its plane, so two bonded atoms may be printed a cell apart.", "the path's start": "Si85 1.73 3.67 15.10; Si88 3.98 4.03 13.10; Si91 1.18 5.15 12.96; N94 2.29 3.94 13.48; N148 0.27 4.92 14.49; F157 0.59 2.67 15.64; F158 2.94 2.61 15.51; F160 2.12 4.75 16.22; F162 -0.64 -0.39 16.34; H163 0.39 -0.23 16.27; N164 1.76 -0.05 16.00; H165 2.10 0.89 16.22; H166 1.86 -0.16 14.99; H167 2.38 -0.72 16.44", "saddle 1": "Si85 1.86 4.37 15.45; Si88 3.99 4.00 13.18; Si91 1.20 5.15 12.99; N94 2.33 4.07 13.70; N148 0.30 5.11 14.55; F157 1.00 4.39 16.82; F158 2.87 3.21 16.01; F160 2.66 5.77 15.72; F162 0.11 2.34 15.56; H163 0.90 1.48 15.52; N164 1.81 0.64 15.46; H165 2.66 1.19 15.60; H166 1.85 0.15 14.56; H167 1.75 -0.04 16.21", "saddle 2": "Si85 1.23 4.41 15.82; Si88 3.83 4.01 13.11; Si91 1.22 5.21 13.01; N94 2.17 3.91 13.45; N148 0.21 5.35 14.54; F157 0.52 4.88 17.18; F158 2.39 3.35 16.29; F160 2.29 5.68 15.76; F162 0.18 3.14 15.56; H163 0.56 1.29 14.08; N164 1.23 0.80 14.75; H165 1.82 1.52 15.17; H166 1.73 0.10 14.14; H167 0.73 0.29 15.47", "the path's end": "Si85 1.12 4.65 16.00; Si88 3.99 4.05 13.09; Si91 1.17 5.16 12.98; N94 2.28 3.96 13.42; N148 0.12 5.19 14.48; F157 0.15 5.05 17.20; F158 2.47 3.99 16.63; F160 1.91 6.08 15.80; F162 0.54 3.13 15.68; H163 2.08 0.74 15.04; N164 2.98 1.17 15.23; H165 1.92 3.05 13.66; H166 3.56 0.45 15.64; H167 2.83 1.88 15.94"}, "run_times": ["r²SCAN+rVV10 relaxation, with the learned potential PET-MAD choosing the steps, 25 runs (157 to 167 atoms): 32 to 380 s each on 16 vCPUs (AMD EPYC, Intel Xeon).", "r²SCAN+rVV10 single point, with a search for lower electronic states, 32 runs (157 to 167 atoms): 42 to 264 s each on 16 vCPUs (AMD EPYC, AMD EPYC 9755, AMD EPYC 9R45, Intel Xeon, Intel Xeon 6975P-C).", "search for the lowest product with the learned potential PET-MAD and D3(BJ), 5 runs (159 to 167 atoms): 512 to 705 s each on 16 vCPUs (AMD EPYC, Intel Xeon).", "r²SCAN+rVV10 relaxation of a molecule in the DFT code, with the learned potential PET-MAD choosing the steps, 6 runs (2 to 5 atoms): 11 to 26 s each on 8 vCPUs (AMD EPYC, Intel Xeon).", "r²SCAN+rVV10 single point of a molecule in the DFT code, with a search for lower electronic states, 6 runs (2 to 5 atoms): 17 to 34 s each on 8 vCPUs (AMD EPYC, Intel Xeon).", "relaxations with the learned potential PET-MAD and D3(BJ) (161 atoms): 1,109 s on 8 vCPUs (AMD EPYC).", "search for the step's paths with the learned potential PET-MAD and D3(BJ) (167 atoms): 12,887 s on 16 vCPUs (AMD EPYC).", "starts for a second search with the learned potential PET-MAD and D3(BJ) (167 atoms): 692 s on 8 vCPUs (AMD EPYC).", "searches for saddles and their ends with a learned potential, and not DFT (167 atoms): 209 s on one shared H100.", "single points on a second search's paths with the learned potential PET-MAD and D3(BJ) (167 atoms): 461 s on 4 vCPUs (AMD EPYC).", "r²SCAN+rVV10 search for saddles and their ends in the DFT code, with the learned potential PET-MAD choosing the steps, 2 runs (167 atoms): 737 to 2,187 s each on 16 vCPUs (AMD EPYC, Intel Xeon).", "first guesses at the step's saddles with the learned potential PET-MAD and D3(BJ) (163 atoms): 469 s on 16 vCPUs (AMD EPYC).", "relaxations with a learned potential, and not DFT (158 atoms): 38 s on one shared H100.", "checks of the proposed structures with the learned potential PET-MAD and D3(BJ) (163 atoms): 58 s on 8 vCPUs (Intel Xeon).", "rev-vdW-DF2 single point of a molecule in the DFT code, with a search for lower electronic states, 4 runs (2 to 5 atoms): 9 to 50 s each on 8 vCPUs (AMD EPYC, Intel Xeon).", "RPBE single point of a molecule in the DFT code, with a search for lower electronic states, 4 runs (2 to 5 atoms): 6 to 23 s each on 8 vCPUs (AMD EPYC, Intel Xeon).", "HSE06-D3(BJ) single point of a molecule in the DFT code, with a search for lower electronic states, 4 runs (2 to 5 atoms): 12 to 57 s each on 8 vCPUs (AMD EPYC, Intel Xeon).", "ωB97M-V single point of a molecule in the DFT code, with a search for lower electronic states, 4 runs (2 to 5 atoms): 30 to 152 s each on 8 vCPUs (AMD EPYC, Intel Xeon).", "rev-vdW-DF2 single point, with a search for lower electronic states (161 atoms): 47 s on 16 vCPUs (AMD EPYC 9R45).", "RPBE single point, with a search for lower electronic states (161 atoms): 53 s on 16 vCPUs (AMD EPYC).", "HSE06-D3(BJ) single point, with a search for lower electronic states (161 atoms): 266 s on 16 vCPUs (Intel Xeon).", "ωB97M-V single point, with a search for lower electronic states (161 atoms): 1,329 s on 16 vCPUs (Intel Xeon).", "rev-vdW-DF2 single points on 5 structures in the DFT code, with a search for lower electronic states (167 atoms): 395 s on 16 vCPUs (Intel Xeon).", "RPBE single points on 5 structures in the DFT code, with a search for lower electronic states (167 atoms): 134 s on 16 vCPUs (AMD EPYC 9R45).", "HSE06-D3(BJ) single points on 5 structures in the DFT code, with a search for lower electronic states (167 atoms): 1,121 s on 16 vCPUs (AMD EPYC).", "ωB97M-V single points on 5 structures in the DFT code, with a search for lower electronic states (167 atoms): 5,023 s on 16 vCPUs (Intel Xeon 6975P-C).", "r²SCAN+rVV10 force constants by finite differences in the DFT code, 6 runs (158 to 167 atoms): 450 to 1,412 s each on 16 vCPUs (AMD EPYC 9755, Intel Xeon 6975P-C).", "r²SCAN+rVV10 force constants by finite differences in the DFT code, 4 runs (2 to 5 atoms): 25 to 216 s each on 8 vCPUs (AMD EPYC, Intel Xeon).", "search for adsorbed complexes with the learned potential PET-MAD and D3(BJ), 3 runs (167 atoms): 1,106 to 2,079 s each on 16 vCPUs (AMD EPYC, Intel Xeon).", "single points of a molecule or a capped cluster in HSE06-D3(BJ), ωB97M-V, r²SCAN+rVV10, in a triple-zeta basis, in the DFT code, 10 runs (2 to 21 atoms): 3 to 19 s each on 8 vCPUs (AMD EPYC).", "CCSD(T) of a molecule or a capped cluster in a triple-zeta basis, with MP2 in a quadruple-zeta one, in the DFT code (15 atoms): 59 s on 16 vCPUs (Intel Xeon).", "CCSD(T) of a molecule or a capped cluster in a triple-zeta basis, with MP2 in a quadruple-zeta one, in the DFT code, 5 runs (2 to 12 atoms): 4 to 32 s each on 8 vCPUs (AMD EPYC).", "CCSD(T) of a molecule or a capped cluster in a triple-zeta basis, with MP2 in a quadruple-zeta one, in the DFT code, 4 runs (21 atoms): 58 to 64 s each on 32 vCPUs (AMD EPYC)."]}